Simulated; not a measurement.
{"material": "amorphous SiO₂/largely crystalline HfO₂ with an oxide layer of 75% Sc and 25% Sm", "family": "dipole layers between amorphous silica and largely crystalline hafnia", "design": {"dopant": "Sm", "codopant": "Sc", "share": 75}, "added_cations_1e14_per_cm2": {"Sc": 5.44, "Sm": 1.81}, "method": "Learned potentials made this structure. NEP89 quenched the two films, and PET-MAD relaxed them, and then, with every mass set to 25 u, melted the middle of the stack at 5000 K, held it at 3200 K for 4.5 ps, cooled it to 1400 K in 9 ps and then to 100 K, and relaxed it. r²SCAN in our DFT code at 500 eV (PAW, Γ point, dipole correction) then relaxed it for up to 12 steps, towards 0.12 eV/Å. Atoms tagged 0 stayed where the potentials put them, and those tagged 2 moved as one body. The undoped stacks' and crystalline oxides' values were calculated beforehand in our DFT code, with the same PAW files. A threshold shift is the vacuum step of a blank, which is the same stack with a layer of HfO₂, less this stack's. The learned potential is poor for open 4f shells, so it melted Y in place of Sm, and only the DFT relaxation tells the two apart. There Sm is trivalent, with its 4f electrons held in the core, so their levels are left out of the gap.", "check_against_measurements": "This method missed its check: for six elements, differences between mean shifts were 0.32 V off, where 0.25 was allowed and predicting no change gives 0.44. That supports a large change's direction, and not its size. The other quantities are unchecked. Measured with Sc alone, in other stacks: −0.05 V for a whole film of its oxide, with fixed charge taken out (Adachi et al., ECS Transactions 11(4), 157, 2007). No measured shift was compared for Sm.", "limits": "There is no silicon channel, gate metal or fixed charge, and the layer was put at the interface by hand. The potentials have no explicit long-range electrostatics. PET-MAD's energies favour large dipoles more than r²SCAN's do, so it probably exaggerates differences between layers. The slab's free faces can set its gap. The melt's height is fixed by an assumed volume for each oxide, which the added thickness mostly repeats.", "note": "This is one small glass. Its step scatters from glass to glass by 0.6 to 1.2 V, depending on the layer, so only the mean of many is a prediction. A state's shares are as our DFT code divides it among the atoms, and another division would give other shares.", "caution": "Some of these results are doubtful; see the notes after them.", "zero_of_the_shifts": "The blank only adds HfO₂ to HfO₂, which should shift nothing, yet its vacuum step lies 0.26 ± 0.05 V from that of the stack with no layer, for an unknown cause. So the zero of these shifts is unsure by about that much, and those from the blank were mostly more negative than the measured ones. This layer's mean shift is negative from the blank and positive from the stack with no layer, so the calculation doesn't show which way it moves a threshold.", "threshold_shift_of_all_cells_V": {"mean": -0.193, "standard_error": 0.064, "cells": 128, "mean_from_the_stack_with_no_layer": 0.072}, "r2SCAN": {"vacuum_step_hafnia_less_silica_eV": -1.495, "slab_gap_eV": 3.905, "highest_filled_state_shares": {"O": 0.94, "Si": 0.02, "Hf": 0.0, "Sc": 0.03, "Sm": 0.01}, "lowest_empty_state_shares": {"O": 0.4, "Si": 0.0, "Hf": 0.6, "Sc": 0.0, "Sm": 0.0}, "threshold_shift_V": 0.2, "largest_force_left_eV_per_angstrom": 0.09, "dopants": {"Sc": {"effective_coordination_number": 4.76, "oxygen_bond_angstrom": 2.048, "share_of_its_oxygens_on_Si": 0.36, "share_of_its_oxygens_on_Hf": 0.64}, "Sm": {"effective_coordination_number": 5.8, "oxygen_bond_angstrom": 2.352, "share_of_its_oxygens_on_Si": 0.62, "share_of_its_oxygens_on_Hf": 0.38}}, "Si_O_Si_bridges": 43, "oxygens_on_one_Si": 10, "O_O_bonds": 0}, "structure_from_the_learned_potentials": {"cell_angstrom": [10.5, 10.5, 29.0], "elements": "O O Si O O O O Si O O O Si O O O Si O Si Si O O O O O O O Si O Si Si O O O Si O O Si O Si O Si O O O O Si O O Si O Si O O O O Si O O Si O O Si Si O O Si Si O Si Si O O O O Hf O O O O O O O O O Hf Hf O Hf Hf O O Hf O Hf O O O Hf O Hf Hf O O O O O O Hf Hf O O O Hf Hf O O Hf O Hf O O Hf O O O Hf O O O O Hf Hf O Hf O O O Hf O O O O Hf Hf Sc Sc O O Sc Sc O O O Sm Sc O O O O O Sc O Sm O", "tags": "10001001100001100100101100100110101011111001100111110011100001001111001122121112221222121112211211212121222122111212121122221221111222112111212111111111111111111111", "positions_angstrom": [[6.279, 9.139, 10.131], [10.329, 9.98, 5.706], [3.38, 1.358, 6.41], [6.757, 5.049, 8.603], [0.842, 9.253, 10.111], [6.169, 8.656, 5.906], [4.841, 9.188, 8.088], [3.082, 7.991, 13.54], [5.225, 4.579, 13.14], [3.032, 5.545, 5.481], [8.821, 7.913, 5.782], [7.364, 7.682, 6.45], [7.902, 3.769, 6.634], [8.069, 7.464, 10.719], [2.943, 2.456, 10.548], [0.332, 0.782, 6.525], [10.494, 8.426, 7.815], [4.061, 2.141, 9.437], [10.331, 9.633, 8.904], [9.469, 2.91, 8.63], [9.288, 4.391, 10.904], [4.723, 3.605, 9.23], [5.246, 5.732, 10.732], [4.997, 0.87, 9.869], [10.488, 4.592, 6.926], [1.016, 7.548, 5.516], [10.227, 3.534, 9.924], [3.54, 8.05, 6.144], [9.413, 3.357, 7.07], [5.101, 6.025, 12.326], [0.429, 5.978, 12.349], [0.295, 0.471, 8.128], [0.373, 2.284, 10.718], [10.304, 8.426, 6.184], [3.738, 6.653, 12.875], [1.853, 0.997, 6.089], [2.113, 9.444, 11.086], [6.207, 7.159, 12.678], [1.851, 2.201, 14.546], [6.288, 10.226, 15.735], [1.746, 1.968, 11.507], [9.912, 2.078, 6.202], [6.963, 6.157, 6.146], [6.517, 3.526, 11.136], [0.88, 4.566, 9.389], [3.625, 4.202, 6.247], [1.872, 6.428, 7.647], [1.947, 8.449, 12.376], [7.641, 8.497, 9.53], [3.551, 9.213, 10.374], [5.901, 4.469, 9.92], [1.983, 0.397, 11.734], [3.558, 1.579, 8.016], [3.666, 2.724, 5.558], [5.199, 1.825, 12.942], [4.884, 9.767, 9.606], [3.152, 5.007, 16.241], [4.324, 0.111, 5.942], [2.386, 6.914, 6.163], [5.187, 4.408, 6.615], [7.48, 7.823, 8.049], [7.764, 7.344, 12.317], [4.714, 9.126, 6.487], [2.556, 3.998, 7.471], [8.463, 8.536, 13.188], [9.69, 4.97, 12.385], [6.097, 3.134, 12.711], [1.681, 2.602, 12.972], [6.7, 4.818, 6.992], [1.29, 4.928, 7.883], [8.442, 5.978, 12.897], [8.799, 9.646, 9.424], [6.513, 5.904, 23.454], [1.263, 8.658, 21.694], [3.143, 3.761, 18.041], [1.254, 5.931, 21.502], [1.536, 2.36, 18.187], [1.341, 7.447, 17.666], [7.204, 3.101, 13.872], [4.767, 8.66, 21.682], [4.765, 0.685, 21.497], [6.513, 0.654, 23.45], [1.106, 4.823, 17.798], [3.01, 5.906, 23.448], [10.016, 9.778, 21.991], [8.261, 1.941, 23.087], [2.827, 4.888, 19.8], [8.262, 7.19, 23.084], [1.029, 0.835, 19.392], [2.926, 10.222, 19.798], [10.139, 6.141, 15.251], [4.763, 1.943, 23.081], [4.762, 3.409, 21.692], [4.934, 0.856, 19.35], [7.029, 4.669, 19.615], [10.013, 8.343, 23.519], [4.518, 10.192, 17.741], [8.305, 0.687, 19.284], [6.511, 8.346, 23.506], [4.728, 6.521, 19.408], [4.762, 7.195, 23.076], [6.558, 7.37, 19.219], [6.51, 3.096, 23.515], [6.732, 1.9, 18.718], [1.259, 3.406, 21.691], [10.01, 5.901, 23.454], [8.269, 8.655, 21.694], [9.951, 8.605, 17.956], [10.008, 4.525, 21.984], [10.009, 3.094, 23.512], [8.577, 3.793, 17.006], [9.966, 4.799, 19.749], [8.266, 6.282, 19.474], [3.009, 4.526, 21.984], [10.058, 7.409, 19.69], [3.016, 8.345, 23.505], [2.92, 8.872, 18.217], [10.016, 0.653, 23.463], [10.172, 3.303, 18.205], [4.504, 7.684, 17.653], [3.01, 3.095, 23.511], [3.016, 9.778, 21.98], [8.268, 0.68, 21.506], [4.764, 5.93, 21.499], [7.182, 7.818, 15.866], [1.261, 1.942, 23.083], [3.017, 0.654, 23.448], [3.352, 2.683, 14.888], [9.898, 9.043, 15.886], [3.853, 2.427, 19.341], [6.505, 3.777, 17.789], [6.513, 4.527, 21.986], [8.259, 3.402, 21.691], [1.26, 7.192, 23.083], [10.007, 9.96, 19.774], [9.903, 2.115, 19.862], [8.26, 5.93, 21.502], [1.178, 6.156, 19.403], [4.872, 4.934, 18.344], [6.529, 10.134, 19.912], [1.258, 0.683, 21.502], [2.918, 7.498, 19.694], [6.519, 9.778, 21.98], [6.232, 8.859, 17.283], [4.671, 4.217, 15.308], [8.926, 2.818, 14.824], [4.06, 9.171, 13.91], [6.454, 4.971, 16.102], [0.202, 0.501, 15.998], [1.452, 6.071, 16.116], [1.961, 0.584, 14.859], [0.573, 2.616, 15.494], [8.092, 9.522, 17.972], [4.482, 0.64, 14.651], [8.178, 6.064, 15.892], [1.197, 9.989, 17.772], [9.769, 3.783, 13.427], [9.074, 0.819, 14.795], [4.89, 2.922, 16.884], [8.879, 6.768, 17.618], [8.072, 9.593, 14.954], [2.073, 7.487, 14.721], [0.069, 7.578, 13.662], [9.635, 1.247, 17.645]]}, "structure_after_r2SCAN": {"cell_angstrom": [10.5, 10.5, 29.0], "elements": "O O Si O O O O Si O O O Si O O O Si O Si Si O O O O O O O Si O Si Si O O O Si O O Si O Si O Si O O O O Si O O Si O Si O O O O Si O O Si O O Si Si O O Si Si O Si Si O O O O Hf O O O O O O O O O Hf Hf O Hf Hf O O Hf O Hf O O O Hf O Hf Hf O O O O O O Hf Hf O O O Hf Hf O O Hf O Hf O O Hf O O O Hf O O O O Hf Hf O Hf O O O Hf O O O O Hf Hf Sc Sc O O Sc Sc O O O Sm Sc O O O O O Sc O Sm O", "tags": "10001001100001100100101100100110101011111001100111110011100001001111001122121112221222121112211211212121222122111212121122221221111222112111212111111111111111111111", "positions_angstrom": [[6.313, 9.143, 10.125], [10.329, 9.98, 5.706], [3.38, 1.358, 6.41], [6.757, 5.049, 8.603], [0.869, 9.279, 10.105], [6.169, 8.656, 5.906], [4.841, 9.188, 8.088], [3.336, 8.148, 13.475], [5.472, 4.751, 13.019], [3.032, 5.545, 5.481], [8.821, 7.913, 5.782], [7.364, 7.682, 6.45], [7.902, 3.769, 6.634], [8.119, 7.375, 10.594], [2.994, 2.365, 10.52], [0.332, 0.782, 6.525], [10.494, 8.426, 7.815], [4.118, 2.132, 9.41], [10.331, 9.633, 8.904], [9.469, 2.91, 8.63], [9.213, 4.43, 10.85], [4.723, 3.605, 9.23], [5.247, 5.786, 10.636], [5.178, 0.942, 9.772], [10.488, 4.592, 6.926], [1.016, 7.548, 5.516], [10.205, 3.578, 9.92], [3.54, 8.05, 6.144], [9.413, 3.357, 7.07], [5.202, 6.159, 12.207], [0.358, 6.156, 12.038], [0.295, 0.471, 8.128], [0.399, 2.414, 10.796], [10.304, 8.426, 6.184], [3.856, 6.727, 12.84], [1.853, 0.997, 6.089], [2.152, 9.587, 11.037], [6.278, 7.316, 12.511], [1.947, 2.325, 14.521], [6.66, 10.295, 15.607], [1.789, 2.051, 11.526], [9.912, 2.078, 6.202], [6.963, 6.157, 6.146], [6.542, 3.53, 11.027], [0.871, 4.588, 9.385], [3.625, 4.202, 6.247], [1.872, 6.428, 7.647], [2.211, 8.552, 12.285], [7.664, 8.491, 9.508], [3.578, 9.471, 10.305], [5.892, 4.494, 9.873], [1.842, 0.468, 11.772], [3.558, 1.579, 8.016], [3.666, 2.724, 5.558], [5.061, 2.158, 13.044], [4.969, 9.841, 9.562], [3.608, 5.308, 15.99], [4.324, 0.111, 5.942], [2.386, 6.914, 6.163], [5.187, 4.408, 6.615], [7.48, 7.823, 8.049], [7.848, 7.373, 12.195], [4.714, 9.126, 6.487], [2.556, 3.998, 7.471], [8.591, 8.607, 12.914], [9.712, 5.079, 12.279], [6.17, 3.224, 12.6], [1.944, 2.77, 12.958], [6.7, 4.818, 6.992], [1.29, 4.928, 7.883], [8.415, 5.994, 12.886], [8.806, 9.656, 9.426], [6.807, 5.762, 22.981], [1.557, 8.516, 21.221], [3.366, 3.601, 17.457], [1.549, 5.788, 21.03], [1.78, 2.169, 17.696], [1.586, 7.311, 17.296], [7.378, 3.059, 13.618], [5.061, 8.518, 21.209], [5.06, 0.542, 21.024], [6.808, 0.511, 22.977], [1.411, 4.662, 17.279], [3.305, 5.763, 22.975], [10.31, 9.636, 21.518], [8.556, 1.798, 22.614], [3.076, 4.707, 19.32], [8.556, 7.047, 22.611], [1.362, 0.703, 18.966], [3.234, 10.038, 19.355], [10.437, 6.195, 14.894], [5.057, 1.8, 22.608], [5.056, 3.266, 21.219], [5.176, 0.721, 18.901], [7.298, 4.525, 19.212], [10.307, 8.2, 23.046], [4.695, 10.123, 17.239], [8.583, 0.557, 18.825], [6.805, 8.203, 23.033], [5.006, 6.313, 18.923], [5.057, 7.052, 22.603], [6.844, 7.186, 18.779], [6.805, 2.953, 23.042], [6.973, 1.77, 18.365], [1.553, 3.263, 21.218], [10.304, 5.758, 22.981], [8.563, 8.512, 21.221], [10.247, 8.45, 17.59], [10.302, 4.382, 21.511], [10.304, 2.951, 23.039], [8.787, 3.662, 16.579], [10.26, 4.636, 19.251], [8.569, 6.12, 19.007], [3.304, 4.384, 21.511], [10.332, 7.248, 19.303], [3.31, 8.202, 23.032], [3.18, 8.694, 17.771], [10.31, 0.51, 22.99], [10.458, 3.144, 17.669], [4.824, 7.594, 17.28], [3.304, 2.952, 23.038], [3.31, 9.635, 21.507], [8.563, 0.537, 21.033], [5.058, 5.787, 21.026], [7.419, 7.804, 15.522], [1.555, 1.799, 22.61], [3.312, 0.511, 22.975], [3.197, 2.973, 15.283], [10.111, 8.994, 15.523], [4.06, 2.251, 18.768], [6.827, 3.618, 17.394], [6.807, 4.384, 21.513], [8.554, 3.259, 21.218], [1.554, 7.049, 22.61], [10.322, 9.839, 19.332], [10.223, 1.96, 19.354], [8.554, 5.787, 21.029], [1.468, 5.972, 18.947], [5.136, 4.656, 17.948], [6.759, 9.933, 19.387], [1.552, 0.54, 21.029], [3.208, 7.313, 19.242], [6.814, 9.635, 21.508], [6.526, 8.772, 17.011], [4.993, 4.344, 15.044], [9.083, 2.707, 14.542], [4.359, 9.284, 13.832], [6.73, 5.01, 15.823], [0.397, 0.394, 15.669], [1.748, 6.021, 15.704], [2.184, 0.713, 14.69], [0.573, 2.605, 15.362], [8.426, 9.356, 17.62], [4.694, 0.787, 14.844], [8.425, 6.052, 15.416], [1.457, 9.867, 17.351], [9.95, 3.926, 13.334], [9.383, 0.741, 14.325], [5.35, 2.744, 16.305], [9.167, 6.657, 17.181], [8.272, 9.617, 14.684], [2.312, 7.715, 14.653], [0.285, 7.824, 13.428], [9.718, 1.141, 17.158]]}, "notes_on_the_results": {"known_limit": "Where our DFT code holds a lanthanide's 4f shell in the core, it uses pslibrary's PAW files with an added f projector. That projector was set by agreement with VASP, so a repeat in VASP isn't wholly independent. "}, "run_times": ["melt and quench of 2 cells with the learned potential PET-MAD, 64 runs (164 atoms): 2,531 to 5,647 s each on 4 vCPUs (AMD EPYC, Intel Xeon).", "r²SCAN relaxation in our DFT code, 128 runs (164 atoms): 131 to 772 s each on 16 vCPUs (AMD EPYC, Intel Xeon).", "HSE06 single point in our DFT code, 4 runs (164 atoms): 539 to 1,003 s each on 16 vCPUs (AMD EPYC, Intel Xeon)."]}